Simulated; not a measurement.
{"formula": "LiBa4Ta3O12", "space_group": "P6_3mc", "property": "the electronic and static permittivities, Born charges and optical vibrations at Γ", "method": {"name": "the dielectric response, starting from the crystal as relaxed in r²SCAN+rVV10", "program": "our DFT code", "run_in": "r²SCAN+rVV10", "as_run": ["Our DFT code calculated the response to a field by perturbation theory in r²SCAN, and the vibrations at Γ from displacements in r²SCAN+rVV10, for the relaxed crystal."], "by_quantity": ["birefringence: r²SCAN, of the electrons alone, at long wavelengths; in size", "electronic permittivity: r²SCAN", "refractive index: r²SCAN, of the electrons alone, at long wavelengths"], "in_general": "Perturbation theory gives the electronic permittivity and, except in most magnets, the Born charges. Where it can't take the ground state's functional, another stands in. Harmonic vibrations give the ions' part. Against measurements, r²SCAN's electronic permittivity was typically 5% off (HSE06's 2%), at worst 31% high or 66% low, and the top frequency 3%. Across 120 crystals, r²SCAN's static permittivity was typically 4% off below 20, and 21% above. Our DFT code gives the electrons' response and force constants. A repeat uses VASP. Our own scripts take slopes where runs give only forces or Berry phases, impose symmetry and sum rules, find the modes, and apply Gonze and Lee's formulas."}, "notes": ["Our DFT code calculated the response to a field by perturbation theory in r²SCAN, and the vibrations at Γ from displacements in r²SCAN+rVV10, for the relaxed crystal."], "values": {"electronic_permittivity": "4.35 (in r²SCAN)", "static_permittivity": 33.1, "refractive_index": "2.085 (in r²SCAN)", "birefringence": "0.062 (in r²SCAN)", "lowest_optical_vibration_at_Γ_in_cm⁻¹": 36, "highest_vibration_at_Γ_without_the_longitudinal_shift_in_cm⁻¹": 854, "highest_vibration_at_Γ_with_the_longitudinal_shift_in_cm⁻¹": 854}, "structure": {"cell": {"a": 5.777, "c": 19.058}, "sites": [["Li", "2a", 0, 0, 0.0235], ["Ba", "2a", 0, 0, 0.186], ["Ba", "2b", "1/3", "2/3", 0.0448], ["Ba", "2b", "1/3", "2/3", 0.442], ["Ba", "2b", "1/3", "2/3", 0.8201], ["Ta", "2a", 0, 0, 0.38], ["Ta", "2b", "1/3", "2/3", 0.25], ["Ta", "2b", "1/3", "2/3", 0.6231], ["O", "6c", 0.169, 0.831, 0.3105], ["O", "6c", 0.173, 0.827, 0.571], ["O", "6c", 0.1596, 0.8404, 0.9321], ["O", "6c", 0.499, 0.501, 0.1925]], "relaxed_in": "r²SCAN+rVV10", "starting_structure": "a measured one from the Crystallography Open Database"}, "notes_on_the_results": {"notes": ["Electronic permittivity ε∞, with the ions held: 4.43 in the plane of a and b and 4.18 along c, with a mean of 4.35. Well below the gap and above the vibrations, the mean gives a refractive index of 2.085, and the birefringence is 0.062, with the lower index for a field along c.", "Born charges in e, as means over directions, with their range over an element's sites: Li +1.27, Ba +2.70 to +3.05, Ta +6.17 to +7.18, O −2.89 to −2.44.", "Static permittivity, with the ions free and the cell held: 37.9 in the plane of a and b and 23.6 along c, with a mean of 33.1. Of the 28.8 that the ions add to the mean, 11.4 comes from the vibration at 190 cm⁻¹ (kinetic energy 76% O and 23% Ta), 4.15 from that at 136 cm⁻¹ (65% Ba, 19% Ta and 15% O) and 3.04 from that at 87 cm⁻¹ (81% Ba). The polar vibrations' mean frequency, weighted by what each adds and taken over inverse squares, is 147 cm⁻¹.", "Optical vibrations at Γ, without the longitudinal shift, run from 36 to 854 cm⁻¹, and number 117. The lowest one's kinetic energy is 49% Ta, 35% Ba and 15% O, and the highest one's 99% O. With the field that a long polar wave brings, the polar vibrations reach 852 cm⁻¹ at most, so the highest frequency is still the 854 of one that isn't polar."]}, "run_times": {"this_calculation": ["Our DFT code, r²SCAN+rVV10 finite-difference Γ-point phonons with their ground state (40 atoms, 32 k-points): 5.2 min on 16 vCPUs (AMD EPYC).", "Our DFT code, r²SCAN DFPT permittivity and Born charges with their ground state (40 atoms, 32 k-points, 32-point k-mesh for the density and further k-points of its own for the field's response): 41 s on 16 vCPUs (AMD EPYC).", "Together these used 95 vCPU-minutes."]}}